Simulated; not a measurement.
{"film": "amorphous Ga–Zn oxide (Ga:Zn = 5:1)", "defect": "an oxygen vacancy", "method": "Plane-wave PAW DFT in VASP 6.6.1, with the potentials In_d, Ga_d_GW, Zn, O and H, at 450 eV, in a periodic amorphous cell of about 72 metal atoms, made self-consistent at the one k-point (¼, ¼, ¼). Each run begins with a rough one in PBEsol, which in a charged cell gives a BRMIX warning, as it starts from neutral atoms. Every run is a single point at a structure that r²SCAN relaxed in our DFT code, in a cell that a learned potential had quenched. A defect's structure is a minimum from a search about one site. It needn't be the lowest there, nor its charge the stable one. The cell has one defect for about 100 O, and a uniform background cancels any charge. Its O are matched to the perfect film's by the least movement, which also names any vacant site, and a distance from the defect is from the nearest of that site and its H. The O K edge is the absorption of X-rays by one O's 1s electron, in the dipole approximation, as the mean of three polarisations. The cell is made self-consistent, without spin, with a whole 1s electron or half of one taken from that O and from the cell, in the meta-GGA r²SCAN or LAK. With that density held, the empty levels are found at four special k-points. A line's energy is its level, plus the cost in total energy of the whole hole in the same functional, plus one constant for each method, which puts crystalline ZnO's highest peak at 537.6 eV, the median of seven published spectra, which span 1.1 eV. Lines are Gaussians, 1 eV wide at half height, and there are no vibrations or excitations of a second electron. Everything is for 528 to 548 eV. The edge is where the cross-section first reaches 0.25 Mb, the mean energy is weighted by it, and a peak is a maximum that stands out by 3% of the highest. An initial-state shift is the depth of r²SCAN's 1s level with no hole, less the mean in the perfect cell. For that, the levels of the half of the atoms that lie furthest from the defect are aligned with the perfect cell's. The O is the hydroxyl's, or at a vacancy the one within 4 Å whose level the vacancy changes most, up or down. It's compared with the O at the same site of the perfect film. A film's spectrum would be the mean over all its O. The initial-state shifts aren't corrected for the charged defect's periodic images or background. In, Ga and Zn count as bonded to O within 2.65, 2.35 and 2.5 Å, and to H within 2.45, 2.2 and 2.25, and H to O within 1.3.", "film's_making": "The film is modelled by 8 cubic, periodic and stoichiometric cells of 174 atoms, with no surface and no hydrogen of their own. A learned potential cooled each from a melt, at 10 K/ps from 1,900 to 700 K, at no pressure. r²SCAN relaxed the cells to zero pressure, though a cube keeps a shear stress of about 1 GPa, and aged them: it put a vacancy (neutral, and +2) or a proton at each O, or a hydride beside each metal atom, relaxed, undid that and relaxed again, and kept any form that was over 0.04 eV lower with no O–O or metal–metal bond. A wider search can still find lower ones. A sputtered or ALD film isn't made so, and its structure may differ.", "known_errors": "At three sites in r²SCAN with a whole hole, a 3×3×3 mesh in place of the four k-points changed the cross-section by 1% on average, and moved the edge and peaks by at most 0.1 eV, though a faint peak can come or go. No larger cell was tried, and no second code has repeated a spectrum.", "lab_check": "Six measured peaks of crystalline β-Ga₂O₃, In₂O₃ and Mg(OH)₂ were compared with our nearest ones. On the scale that we had fixed beforehand, from the highest peaks of ZnO and MgO, r²SCAN's with a whole hole were 1.0 eV off on average, or 30% of the peaks' spacing, which misses our bar of 15%. That matched different peaks of MgO, so after seeing the spectra we set the scale here on ZnO alone. On it the miss is 0.5 eV (15%) with a whole hole in either functional, which is no fresh test. Half a hole does as well on the oxides, but gives no separate first peak in the hydroxide. The heights weren't checked, and we found no measured spectrum of a film like these or of a defect.", "series": "O K edges: oxygen vacancies in amorphous Ga–Zn oxide (Ga:Zn = 5:1)", "cell": {"name": "cell 4, site 130", "atoms_with_no_defect": "Ga60 Zn12 O102", "side_Å": 12.78, "film's_density_g/cm³": 5.2}, "charge": "+2", "metals_about_the_vacant_site_in_the_perfect_film": "Ga3", "atoms_within_4_Å_of_the_defect_or_described_below,_by_their_numbers_in_this_cell,_xyz_in_Å": "the vacant site: 0.00 0.00 0.00; O 76: -0.65 0.94 0.85; Ga 27: -2.02 -0.19 0.14; Ga 44: 1.67 -1.31 -0.55; Ga 55: 0.48 0.23 2.13; O 129: 1.28 -1.21 1.32; O 74: 0.52 -2.52 -1.27; O 86: 2.13 -0.24 -2.05; O 139: -2.27 -1.80 -0.77; Ga 20: -0.38 2.89 0.96; O 159: -3.03 0.60 -1.12; O 156: 1.41 2.94 0.47; O 118: -2.81 -0.58 1.77; O 120: -0.82 0.52 -3.28; Ga 52: 0.98 0.12 -3.41; O 150: -0.73 0.22 3.49; O 160: 0.66 2.67 -2.29; O 144: 1.81 1.28 2.84; O 94: -1.65 3.33 -0.25; Zn 66: -1.22 -3.38 -1.27; Ga 24: -2.41 0.75 2.89; Zn 63: 3.00 2.09 1.25; O 166: 3.36 -1.94 -0.25; O 106: 3.78 1.03 -0.19; Ga 33: -1.00 2.38 -3.04", "about_this_form": ["A wider search in r²SCAN has since found a lower form at this site and charge."], "O": "atom 76", "is": "the most changed O within 4 Å", "neighbours_(and_how_many_O_each_metal_has)": "Ga at 1.85 Å (4 O), Ga at 1.92 Å (4 O), Ga at 1.97 Å (4 O)", "from_the_defect_Å": 1.42, "in_the_perfect_film": "Ga at 1.80 Å (4 O), Ga at 1.85 Å (5 O), Ga at 1.88 Å (5 O)", "moved_from_there_Å": 1.25, "initial-state_shift_in_r²SCAN_eV": 0.89, "of_which_the_change_from_the_perfect_film_eV": 1.47, "absorption_in_the_perfect_film": {"cross-section_in_Mb_at_every_0.5_eV_from_528_eV": {"r²SCAN, whole hole": "0.00 0.00 0.00 0.00 0.00 0.00 0.00 0.01 0.04 0.11 0.26 0.50 0.72 0.82 0.80 0.65 0.58 0.73 0.93 0.95 0.98 0.97 0.84 0.69 0.66 0.75 0.79 0.72 0.65 0.59 0.54 0.48 0.40 0.36 0.37 0.40 0.42 0.40 0.40 0.40 0.42", "r²SCAN, half a hole": "0.00 0.00 0.00 0.00 0.00 0.00 0.01 0.03 0.07 0.14 0.26 0.43 0.56 0.69 0.72 0.62 0.55 0.63 0.78 0.92 1.09 1.13 0.97 0.83 0.87 0.95 0.91 0.82 0.80 0.79 0.78 0.69 0.53 0.47 0.50 0.52 0.49 0.46 0.45 0.47 0.47", "LAK, whole hole": "0.00 0.00 0.00 0.00 0.00 0.00 0.00 0.01 0.05 0.13 0.26 0.48 0.67 0.77 0.76 0.64 0.60 0.75 0.90 0.91 0.93 0.90 0.79 0.65 0.63 0.72 0.76 0.68 0.62 0.57 0.53 0.48 0.41 0.36 0.37 0.39 0.40 0.39 0.38 0.40 0.41"}, "peaks_in_eV_(and_Mb)": {"r²SCAN, whole hole": "534.7 (0.83), 538.2 (0.99), 540.9 (0.80)", "r²SCAN, half a hole": "534.8 (0.73), 538.3 (1.14), 540.6 (0.95), 545.5 (0.52)", "LAK, whole hole": "534.7 (0.79), 538.1 (0.94), 540.9 (0.76)"}, "edge_eV": {"r²SCAN, whole hole": 532.98, "r²SCAN, half a hole": 532.96, "LAK, whole hole": 532.96}, "mean_energy_eV": {"r²SCAN, whole hole": 539.57, "r²SCAN, half a hole": 540.03, "LAK, whole hole": 539.57}}, "absorption_with_the_defect": {"cross-section_in_Mb_at_every_0.5_eV_from_528_eV": {"r²SCAN, whole hole": "0.00 0.00 0.00 0.00 0.00 0.00 0.00 0.01 0.05 0.11 0.30 0.77 1.15 1.22 1.15 1.06 0.97 0.89 0.89 0.86 0.74 0.62 0.63 0.67 0.56 0.48 0.54 0.53 0.46 0.41 0.38 0.37 0.38 0.37 0.37 0.38 0.39 0.37 0.37 0.38 0.38", "r²SCAN, half a hole": "0.00 0.00 0.00 0.00 0.00 0.00 0.00 0.01 0.05 0.13 0.30 0.53 0.78 1.00 1.06 1.12 1.19 1.14 1.11 1.06 0.90 0.85 0.92 0.82 0.66 0.69 0.75 0.69 0.62 0.56 0.49 0.46 0.45 0.44 0.44 0.46 0.45 0.44 0.45 0.45 0.44", "LAK, whole hole": "0.00 0.00 0.00 0.00 0.00 0.00 0.00 0.02 0.07 0.13 0.38 0.83 1.09 1.13 1.07 1.00 0.94 0.89 0.88 0.83 0.70 0.61 0.63 0.63 0.50 0.45 0.51 0.51 0.46 0.42 0.39 0.37 0.37 0.37 0.37 0.38 0.38 0.35 0.35 0.37 0.37"}, "peaks_in_eV_(and_Mb)": {"r²SCAN, whole hole": "534.4 (1.22), 539.4 (0.67), 541.2 (0.55)", "r²SCAN, half a hole": "536.0 (1.19), 539.0 (0.92), 541.0 (0.75)", "LAK, whole hole": "534.4 (1.13), 539.2 (0.65), 541.2 (0.52)"}, "edge_eV": {"r²SCAN, whole hole": 532.91, "r²SCAN, half a hole": 532.87, "LAK, whole hole": 532.81}, "mean_energy_eV": {"r²SCAN, whole hole": 538.8, "r²SCAN, half a hole": 539.24, "LAK, whole hole": 538.77}}, "change_from_the_perfect_film_eV": {"edge": {"r²SCAN, whole hole": -0.07, "r²SCAN, half a hole": -0.08, "LAK, whole hole": -0.15}, "mean energy": {"r²SCAN, whole hole": -0.76, "r²SCAN, half a hole": -0.79, "LAK, whole hole": -0.8}}, "run_times": ["r²SCAN ground state, with core levels and field gradients, in VASP, 2 runs (173 to 174 atoms): 527 to 705 s each on 16 vCPUs (AMD EPYC, Intel Xeon).", "r²SCAN single point with a core hole, and its absorption at that density, in VASP, 2 runs (173 to 174 atoms): 1,544 to 2,979 s each on 16 vCPUs (AMD EPYC, Intel Xeon).", "r²SCAN single point with half a core hole, and its absorption at that density, in VASP, 2 runs (173 to 174 atoms): 2,426 to 2,484 s each on 16 vCPUs (AMD EPYC).", "LAK single point with a core hole, and its absorption at that density, in VASP, 2 runs (173 to 174 atoms): 1,573 to 2,204 s each on 16 vCPUs (AMD EPYC).", "LAK ground state, with core levels and field gradients, in VASP, 2 runs (173 to 174 atoms): 899 to 1,224 s each on 16 vCPUs (AMD EPYC)."]}